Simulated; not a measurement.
{"formula": "Cu4In", "space_group": "Imma", "property": "plasma frequency and Fermi velocity", "method": {"name": "r²SCAN", "program": "The DFT code and BoltzTraP2 26.3.1", "known_error": "In our tests on 28 metals, its plasma frequencies missed the measured ones by 13% in the median and were mostly too high, most of all in the magnets Fe and FeSn, at 1.7 and 2.6 times the measured."}, "notes": ["BoltzTraP2 interpolated the bands from 14700 irreducible k-points. The sums over the Fermi surface are at 300 K, without spin–orbit coupling. The plasma frequency is Drude's, unscreened. All electrons are taken to have one mean free path λ, which isn't calculated. Correlations that make electrons heavier are left out."], "structure": {"cell": {"a": 4.064, "b": 5.287, "c": 12.509}, "sites": [["Cu", "4a", 0, 0, 0], ["Cu", "4e", 0, 0.25, 0.3848], ["Cu", "8h", 0, 0.0193, 0.1967], ["In", "4e", 0, 0.25, 0.6069]], "relaxed_in": "r²SCAN", "starting_structure": "a calculated one from the Alexandria database"}, "values": {"plasma_frequency_eV": 7.44, "rms_fermi_velocity_1e5_m_per_s": 9.78, "resistivity_times_mean_free_path_1e-16_ohm_m2": 9.09, "lowest_plasma_frequency_eV": 6.56, "highest_plasma_frequency_eV": 8.05, "resistivity_times_mean_free_path_along_best_axis_1e-16_ohm_m2": 8.2, "resistivity_times_mean_free_path_along_worst_axis_1e-16_ohm_m2": 11.2}, "ground_state": {"method": "r²SCAN", "program": "dft", "energy_above_hull_meV_per_atom": 42, "magnetic_order": "none"}, "notes_on_the_results": {"notes": ["The plasma frequency is 8.05 eV along a, 7.65 along b and 6.56 along c, with a root mean square of 7.44. On their own k-mesh, these sums have 0.30 states per eV and atom at the Fermi level.", "The resistivity times λ is 8.20 × 10⁻¹⁶ Ω m² along a, 8.45 along b and 11.2 along c, with a harmonic mean of 9.09."]}, "run_times": {"this_property": ["r²SCAN single point with band energies (10 atoms, 320 k-points, bands at 98 k-points): 20 s on 4 vCPUs (Intel Xeon).", "r²SCAN single point with band energies, 32 runs (10 atoms, 320 k-points): from 13 s to 39 s (both of those: bands at 865 k-points) on 16 vCPUs, summing to 15 min.", "BoltzTraP2, band interpolation and Boltzmann transport, 4 runs (10 atoms, 6 bands): from 11 s (249 irreducible k-points) to 25 s (1,734 irreducible k-points) on 4 vCPUs (AMD EPYC), summing to 62 s.", "BoltzTraP2, band interpolation and Boltzmann transport, 2 runs (10 atoms, 6 bands): 55 s (5,117 irreducible k-points) and 15 min (14,700 irreducible k-points) on 32 vCPUs.", "Together these used 12 vCPU-hours."]}}